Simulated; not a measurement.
{"formula": "NaBa4Ga2B8O18Br3", "space_group": "P4_2nm", "property": "electric field gradients and quadrupole couplings", "method": {"name": "r²SCAN", "program": "dft", "known_error": "In our tests on 74 crystals, 83 quadrupole couplings of various elements lay typically 10% from the measured ones, and within 25% four times in five, though small ones can be far off."}, "notes": ["The gradients are for atoms at rest. Vzz is the tensor's principal value of largest size. A coupling is the size of eQVzz/h, for the isotope's tabulated quadrupole moment Q (Stone, IAEA, INDC(NDS)-0833, 2021). A site's number counts its element's sites in the structure's order.", "The remaining notes are on the crystal's structure and ground state.", "The gap in r²SCAN is typically 20 to 30% too narrow, by our tests."], "caution": "Some of these results are doubtful; see the notes after them.", "structure": {"cell": {"a": 12.259, "c": 6.899}, "sites": [["Na", "2a", 0, 0, 0.0077], ["Ba", "8d", 0.02, 0.2738, 0.3461], ["Ga", "4c", 0.2059, 0.2059, 0.8419], ["B", "4c", 0.2706, 0.2706, 0.2166], ["B", "4c", 0.3207, 0.3207, 0.5428], ["B", "8d", 0.0325, 0.7688, 0.806], ["O", "4c", 0.1997, 0.1997, 0.1075], ["O", "4c", 0.2517, 0.2517, 0.4241], ["O", "4c", 0.3053, 0.3053, 0.7472], ["O", "8d", 0.0592, 0.803, 0.9912], ["O", "8d", 0.0716, 0.2407, 0.7422], ["O", "8d", 0.1132, 0.7467, 0.6729], ["Br", "2a", 0, 0, 0.4257], ["Br", "4b", 0, 0.5, 0.077]], "relaxed_in": "r²SCAN", "starting_structure": "a calculated one from the Materials Project"}, "values": {"sites": {"Na": {"Vzz_1e21_V_per_m2": -1.39, "asymmetry": 0.12, "isotope": "23Na", "quadrupole_coupling_size_MHz": 3.49, "highest_NQR_line_MHz": 1.75}, "Ba": {"Vzz_1e21_V_per_m2": -9.02, "asymmetry": 0.93, "isotope": "137Ba", "quadrupole_coupling_size_MHz": 51.5, "highest_NQR_line_MHz": 29.2}, "Ga": {"Vzz_1e21_V_per_m2": -1.64, "asymmetry": 0.12, "isotope": "69Ga", "quadrupole_coupling_size_MHz": 6.78, "highest_NQR_line_MHz": 3.4}, "B1": {"Vzz_1e21_V_per_m2": -0.45, "asymmetry": 0.11, "isotope": "11B", "quadrupole_coupling_size_MHz": 0.441, "highest_NQR_line_MHz": 0.221}, "B2": {"Vzz_1e21_V_per_m2": -0.7, "asymmetry": 0.79, "isotope": "11B", "quadrupole_coupling_size_MHz": 0.686, "highest_NQR_line_MHz": 0.377}, "B3": {"Vzz_1e21_V_per_m2": 2.5, "asymmetry": 0.18, "isotope": "11B", "quadrupole_coupling_size_MHz": 2.46, "highest_NQR_line_MHz": 1.23}, "O1": {"Vzz_1e21_V_per_m2": 7.68, "asymmetry": 0.92, "isotope": "17O", "quadrupole_coupling_size_MHz": 4.75, "highest_NQR_line_MHz": 1.27}, "O2": {"Vzz_1e21_V_per_m2": -7.51, "asymmetry": 0.98, "isotope": "17O", "quadrupole_coupling_size_MHz": 4.65, "highest_NQR_line_MHz": 1.23}, "O3": {"Vzz_1e21_V_per_m2": 8.67, "asymmetry": 0.35, "isotope": "17O", "quadrupole_coupling_size_MHz": 5.37, "highest_NQR_line_MHz": 1.57}, "O4": {"Vzz_1e21_V_per_m2": 7.56, "asymmetry": 0.12, "isotope": "17O", "quadrupole_coupling_size_MHz": 4.68, "highest_NQR_line_MHz": 1.4}, "O5": {"Vzz_1e21_V_per_m2": 7.68, "asymmetry": 0.24, "isotope": "17O", "quadrupole_coupling_size_MHz": 4.75, "highest_NQR_line_MHz": 1.41}, "O6": {"Vzz_1e21_V_per_m2": 7.8, "asymmetry": 0.16, "isotope": "17O", "quadrupole_coupling_size_MHz": 4.83, "highest_NQR_line_MHz": 1.44}, "Br1": {"Vzz_1e21_V_per_m2": -5.27, "asymmetry": 0.44, "Vzz_axis": "at right angles to c", "isotope": "79Br", "quadrupole_coupling_size_MHz": 39.3, "highest_NQR_line_MHz": 20.3}, "Br2": {"Vzz_1e21_V_per_m2": 7.54, "asymmetry": 0.98, "isotope": "79Br", "quadrupole_coupling_size_MHz": 56.3, "highest_NQR_line_MHz": 32.3}}}, "ground_state": {"method": "r²SCAN", "program": "dft", "energy_above_hull_meV_per_atom": 0, "magnetic_order": "none"}, "notes_on_the_results": {"notes": ["By Löwdin's projections, Br1's p orbital along the axis of Vzz holds 1.83 electrons, and the two across it 1.83 each on average; Br2's p orbital along the axis of Vzz holds 1.80 electrons, and the two across it 1.82 each on average. These counts move charge from anions to cations, so they compare only between sites with like neighbours, and to about 0.03 electron. In our tests an imbalance of under 0.2 electron followed the gradient poorly.", "Where the asymmetry is near 1, Vzz's sign and axis say little."]}, "run_times": {"this_property": ["r²SCAN single point with electric field gradients (72 atoms, 54 k-points): 44 s on 16 vCPUs (AMD EPYC).", "r²SCAN single point (72 atoms, 54 k-points): 81 s on 16 vCPUs (AMD EPYC).", "Together these used 33 vCPU-minutes."]}}